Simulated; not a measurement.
{"series": "Decomposition of IrCp(L)2 in the gas", "what_changes": "the ligand L", "about": "These values are gathered from the members' own records, and the series may have further members that aren't given here. A pair of members is compared in the methods that have both. The methods disagree on it if two put it in opposite orders, each by more than any stated margin, and it's otherwise too close to tell if one is within that margin. Signs are counted likewise. A percentage is null where the mean size is within the margin. Agreement between methods doesn't show that they're right.", "quantities": [{"quantity": "log10 of the forward rate per second of the first step of decomposition, or of a ceiling on it, at 300 °C", "methods_and_checks": ["Single points in Gaussian bases in the DFT code, on PBE0-D3(BJ) structures, for the single steps that a search with the learned potential OrbMol-v2 found likeliest. Saddles have transition-state theory's rates, and bonds that break without one a ceiling, from rejoining at every collision. The rates are for 10 Pa of the vapour in 100 Pa of N2, and are forward ones alone, so less is lost where the products rejoin. Surfaces, chains and routes of several steps aren't counted, and can be far faster. Against 5 measured rates of silanes' and aluminium alkyls' eliminations at high pressure, the rates were off by a mean factor of 18.1 in ωB97M-V, 19.8 in PBE0-D3(BJ) and 86.0 in r²SCAN-D4. As free-energy barriers, in ωB97M-V, 8 differences between them of over 0.2 eV (0.68 on average) were 29% off, and 100% had the right sign. So ωB97M-V missed our pass mark (tenfold, with differences under 50% off and 85% right in sign). No transition metal's rate was checked, nor the slowing at low pressure."], "members": [{"member": "Ir(C2H4)2Cp", "note": "In ωB97M-V at 300 °C the fastest is Ir(C2H4)2Cp → Ir(C2H4)Cp + C2H4, which has only a ceiling. It's for single molecules, with no oligomer counted. Its own record has doubts.", "ωB97M-V": 0.3, "PBE0-D3(BJ)": -0.6, "r²SCAN-D4": -0.4, "ωB97M(2)": -1.2, "CCSD(T)": -0.1}, {"member": "IrCp(CO)2", "note": "In ωB97M-V at 300 °C the fastest is IrCp(CO)2 → IrCp(CO) + CO, which has only a ceiling. It's for single molecules, with no oligomer counted. Its own record has doubts.", "ωB97M-V": -6.1, "PBE0-D3(BJ)": -8.5, "r²SCAN-D4": -8.6, "ωB97M(2)": -8.3, "CCSD(T)": -7.2}], "agreement": {"margin": 0.5, "all methods": {"on_each_member's_sign": {"agree": 1, "disagree": 0, "too_close_to_tell": 1}, "on_each_pair's_order": {"agree": 1, "disagree": 0}}, "PBE0-D3(BJ) against ωB97M-V": {"on_each_member's_sign": {"agree": 1, "disagree": 0, "too_close_to_tell": 1}, "on_each_pair's_order": {"agree": 1, "disagree": 0}, "mean_difference": -1.65, "mean_absolute_difference_as_percent_of_the_mean_size": 51.6, "mean_absolute_difference_in_changes_between_members_as_percent_of_their_mean_size": 23.4}, "r²SCAN-D4 against ωB97M-V": {"on_each_member's_sign": {"agree": 1, "disagree": 0, "too_close_to_tell": 1}, "on_each_pair's_order": {"agree": 1, "disagree": 0}, "mean_difference": -1.6, "mean_absolute_difference_as_percent_of_the_mean_size": 50.0, "mean_absolute_difference_in_changes_between_members_as_percent_of_their_mean_size": 28.1}, "ωB97M(2) against ωB97M-V": {"on_each_member's_sign": {"agree": 1, "disagree": 0, "too_close_to_tell": 1}, "on_each_pair's_order": {"agree": 1, "disagree": 0}, "mean_difference": -1.85, "mean_absolute_difference_as_percent_of_the_mean_size": 57.8, "mean_absolute_difference_in_changes_between_members_as_percent_of_their_mean_size": 10.9}, "CCSD(T) against ωB97M-V": {"on_each_member's_sign": {"agree": 1, "disagree": 0, "too_close_to_tell": 1}, "on_each_pair's_order": {"agree": 1, "disagree": 0}, "mean_difference": -0.75, "mean_absolute_difference_as_percent_of_the_mean_size": 23.4, "mean_absolute_difference_in_changes_between_members_as_percent_of_their_mean_size": 10.9}}}]}